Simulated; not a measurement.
{"material": "Tl(0001) on La₂SiO₅(−101) (X1 oxyorthosilicate structure)", "family": "metal films on oxides and halides", "design": {"metal": "Tl(0001)", "substrate": "La2SiO5(-101)"}, "interface": "Tl(0001) on La₂SiO₅(−101) (X1 oxyorthosilicate structure)", "metal_structure": "hcp", "model": "A clean film on a clean face, at 0 K. It is strained to a common cell with at least six of its atoms to a layer, and never to a smaller one or a multiple of that, even where the two lattices match, so it usually meets the face at many different sites. The work of adhesion is the work to part them, or twice the metal's surface energy if that is less. The contact angle follows from it by the Young–Dupré equation.", "method": "r²SCAN+rVV10 with PAW at 450 eV, in the DFT code. The learned potential PET-MAD searched for the face's reconstruction and the film's placing, and DFT relaxed the lowest that it found, with the ceramic's lower half held and the film's outer layers rigid. There is no dipole correction. Each material's crystal and surface energy, and an insulator's band edges, were calculated once beforehand, and aren't among this design's timed runs.", "check_against_measurements": {"summary": "The work of adhesion was compared with published wetting, mostly read at second hand (Harding 1970, Ogino 1973, Li 1992, Gladkikh 2015, and others). Nearly all is of liquid drops, whose works were divided by 0.78, the median ratio of the liquids' measured tensions to the calculated surface energies. On 46 pairs, changes were 0.73 J/m² off, against 0.84 for predicting none, but changes of substrate alone were no better than predicting none, and Fe, Co and Ni on silica came out about 1 J/m² too low. So the least change is supported only for a change of metal. A single contact angle, fitted to all pairs, does better, at 0.60. Pairs that reacted in the laboratory were left out, though some are allowed here, such as Ti on MgO. The angle was not scored, and the height and the barrier are unchecked. Three pairs that were found later, on Y₂O₃ and BaTiO₃, were missed by 0.4 to 0.6 J/m², and leave those figures nearly as they are. Only 16 of the listed crystals were compared, so the rest are unchecked, as are films of Sb, Bi and compounds.", "properties": {"work of adhesion": {"bar": "missed, with an error in a change of 0.73 J/m² where at most 0.45 was allowed, and 73% of signs right where 80% were needed", "least_change_taken_as_resolved": "0.8 J/m²"}}, "failed": {"a work of adhesion's change between two substrates": "an error in a change of 0.68 J/m², against a bar of 0.45 and 0.60 for predicting no change"}}, "work_of_adhesion_J_per_m2": 0.5, "work_to_part_J_per_m2": 0.5, "work_to_part_before_sides_relax_J_per_m2": 0.54, "work_to_part_by_PET_MAD_J_per_m2": 0.27, "given_back_as_sides_relax_J_per_m2": {"film": 0.02, "ceramic": 0.02}, "contact_angle_degrees": 87, "metal_surface_energy_J_per_m2": 0.47, "ceramic_surface_energy_mean_of_both_faces_J_per_m2": 0.92, "first_layer_above_highest_ceramic_atom_angstrom": 2.4, "first_layer_to_nearest_ceramic_atom": {"Tl–O": {"least_angstrom": 2.62, "mean_angstrom": 3.21, "film_atoms": 14, "film_atoms_near_the_least": 6, "near_means_within_angstrom": 0.35}, "Tl–La": {"least_angstrom": 3.58, "mean_angstrom": 3.93, "film_atoms": 14, "film_atoms_near_the_least": 6, "near_means_within_angstrom": 0.35}, "Tl–Si": {"least_angstrom": 3.51, "mean_angstrom": 4.28, "film_atoms": 14, "film_atoms_near_the_least": 4, "near_means_within_angstrom": 0.35}}, "in_the_top_angstrom_of_a_cell_of_the_bare_face": "5 O and 2 La", "area_angstrom2": 144.9, "film_principal_strains": [0.0132, -0.0313], "angle_as_laid_between_film_shortest_in_plane_bond_and_face_shortest_repeat_degrees": 23.4, "k_mesh": [2, 2, 1], "electron_barrier_with_HSE06_edges_eV": 2.54, "ceramic_HSE06_gap_on_its_mesh_eV": 6.28, "barrier_range_over_the_middle_atoms_eV": 0.37, "barrier_definition": "The bulk's HSE06 conduction edge, lined up on the electrostatic potential at the slab's middle atoms, less the slab's r²SCAN+rVV10 Fermi level. The range is the span of those atoms' line-ups. That span is between single sites of a thin, relaxed slab, and isn't the mean's error. In 173 test designs the innermost atoms alone moved the mean by at most about 0.25 eV.", "bulk_HSE06_and_r2SCAN_edges_seconds_on_16_CPUs": 377, "crystals": ["La₂SiO₅ is indexed in P21/c, with a = 9.288 Å, b = 7.463 Å, c = 7.031 Å, β = 108.5°, as DFT relaxed it. It started from the Materials Project's entry mp-5152, which PET-MAD relaxed first."], "structure_relaxed_by_PET_MAD": {"cell_angstrom": [[-9.705, 7.463, 0.0], [-9.705, -7.463, 0.0], [0.0, 0.0, 33.697]], "elements": ["O", "O", "O", "O", "O", "O", "O", "O", "O", "O", "La", "La", "La", "La", "Si", "Si", "Si", "Si", "La", "La", "La", "La", "O", "O", "O", "O", "O", "O", "O", "O", "O", "O", "O", "O", "O", "O", "O", "O", "O", "O", "O", "O", "La", "La", "La", "La", "Si", "Si", "Si", "Si", "La", "La", "La", "La", "O", "O", "O", "O", "O", "O", "O", "O", "O", "O", "O", "O", "O", "O", "O", "O", "O", "O", "O", "O", "La", "La", "La", "La", "Si", "Si", "Si", "Si", "La", "La", "La", "La", "O", "O", "O", "O", "O", "O", "O", "O", "O", "O", "O", "O", "O", "O", "O", "O", "O", "O", "O", "O", "La", "La", "La", "La", "Si", "Si", "Si", "Si", "La", "La", "La", "La", "O", "O", "O", "O", "O", "O", "O", "O", "O", "O", "Tl", "Tl", "Tl", "Tl", "Tl", "Tl", "Tl", "Tl", "Tl", "Tl", "Tl", "Tl", "Tl", "Tl", "Tl", "Tl", "Tl", "Tl", "Tl", "Tl", "Tl", "Tl", "Tl", "Tl", "Tl", "Tl", "Tl", "Tl", "Tl", "Tl", "Tl", "Tl", "Tl", "Tl", "Tl", "Tl", "Tl", "Tl", "Tl", "Tl", "Tl", "Tl", "Tl", "Tl", "Tl", "Tl", "Tl", "Tl", "Tl", "Tl", "Tl", "Tl", "Tl", "Tl", "Tl", "Tl"], "positions_angstrom": [[-1.15, 0.616, 5.5], [-10.854, 0.616, 5.5], [-14.304, -3.569, 5.762], [-14.304, 3.894, 5.762], [-7.136, 2.738, 5.928], [-7.136, -4.725, 5.928], [-12.169, -1.864, 6.047], [-2.465, -1.864, 6.047], [-16.858, -0.92, 6.165], [-7.154, -0.92, 6.165], [-12.216, -4.778, 6.361], [-12.216, 2.685, 6.361], [-8.574, 0.905, 6.425], [-8.574, -6.558, 6.425], [-11.404, -0.537, 6.542], [-1.699, -0.537, 6.542], [-5.698, 3.066, 6.633], [-15.403, 3.066, 6.633], [-8.412, 4.7, 6.858], [-8.412, -2.763, 6.858], [-14.547, -1.312, 6.825], [-4.842, -1.312, 6.825], [-9.968, -4.585, 7.126], [-9.968, 2.878, 7.126], [-4.922, 1.775, 7.206], [-14.626, 1.775, 7.206], [-10.046, -0.945, 7.402], [-10.046, 6.518, 7.402], [-2.771, 0.322, 7.454], [-12.476, 0.322, 7.454], [-6.142, 4.211, 7.765], [-6.142, -3.252, 7.765], [-12.368, -4.26, 8.635], [-12.368, 3.203, 8.635], [-15.762, -0.319, 8.937], [-6.057, -0.319, 8.937], [-8.469, 0.986, 8.927], [-8.469, -6.477, 8.927], [-13.64, -1.86, 9.116], [-3.936, -1.86, 9.116], [-8.627, 4.664, 9.195], [-8.627, -2.799, 9.195], [-3.975, 1.092, 9.443], [-13.679, 1.092, 9.443], [-10.063, -4.665, 9.576], [-10.063, 2.798, 9.576], [-12.899, -3.145, 9.734], [-12.899, 4.318, 9.734], [-7.126, 0.577, 9.789], [-16.83, 0.577, 9.789], [-9.979, -0.926, 9.946], [-9.979, 6.537, 9.946], [-16.055, -2.574, 10.086], [-6.35, -2.574, 10.086], [-1.666, 0.945, 10.34], [-11.371, 0.945, 10.34], [-6.379, 1.868, 10.385], [-16.083, 1.868, 10.385], [-11.535, -2.76, 10.556], [-11.535, 4.703, 10.556], [-13.946, -4.008, 10.637], [-13.946, 3.455, 10.637], [-17.392, -0.508, 10.896], [-7.688, -0.508, 10.896], [-4.082, 0.519, 11.86], [-13.822, 0.49, 11.85], [-7.584, 3.999, 12.107], [-7.585, -3.432, 12.123], [-9.992, -4.659, 12.212], [-9.991, 2.764, 12.182], [-15.128, -1.875, 12.36], [-5.412, -1.841, 12.34], [-10.141, -0.936, 12.403], [-10.143, 6.508, 12.395], [-5.441, 2.598, 12.65], [-15.176, 2.585, 12.635], [-1.805, 0.938, 12.792], [-11.552, 0.94, 12.764], [-14.395, -0.58, 12.964], [-4.665, -0.561, 12.958], [-8.629, 3.133, 13.01], [-8.634, -4.276, 13.042], [-11.463, -2.769, 13.179], [-11.47, 4.677, 13.162], [-17.565, -1.125, 13.286], [-7.852, -1.051, 13.265], [-12.857, -4.661, 13.576], [-12.918, 2.804, 13.534], [-7.885, 1.845, 13.612], [-7.907, -5.572, 13.649], [-13.06, -0.976, 13.836], [-3.336, -0.967, 13.835], [-5.743, 0.329, 13.801], [-15.473, 0.309, 13.81], [-9.166, 4.238, 14.111], [-9.157, -3.162, 14.142], [-5.635, 3.205, 14.974], [-5.686, -4.217, 14.955], [-18.736, -0.333, 15.262], [-9.038, -0.246, 15.315], [-1.726, 0.944, 15.392], [-11.491, 0.978, 15.298], [-16.631, -1.869, 15.517], [-6.911, -1.764, 15.5], [-11.519, -2.787, 15.65], [-11.563, 4.593, 15.596], [-6.894, 1.245, 15.911], [-16.686, 1.278, 15.889], [-13.032, -4.69, 15.933], [-13.095, 2.792, 15.888], [-6.088, 4.351, 16.09], [-6.139, -3.064, 16.058], [-10.082, -6.986, 16.216], [-10.126, 0.658, 16.159], [-12.936, -0.883, 16.361], [-3.23, -0.917, 16.359], [-9.32, 4.637, 16.429], [-9.311, -2.526, 16.437], [-4.638, 0.924, 16.566], [-14.396, 0.946, 16.623], [-9.412, 2.029, 16.608], [-9.296, -5.716, 16.825], [-14.36, -2.731, 16.765], [-4.715, -2.726, 16.775], [-7.108, 3.49, 17.028], [-7.23, -3.876, 16.958], [-10.651, -0.445, 17.264], [-0.924, -0.688, 17.241], [-16.816, -1.251, 19.784], [-20.314, -0.79, 19.85], [-22.361, -3.485, 19.814], [-14.654, 1.263, 19.378], [-21.677, 2.451, 19.667], [-23.78, -0.176, 19.884], [-25.775, -2.984, 19.654], [-18.298, 1.86, 19.446], [-25.257, 3.007, 19.556], [-27.225, 0.227, 19.626], [-19.545, 5.007, 20.056], [-18.925, -4.011, 19.964], [-30.606, 0.711, 19.725], [-23.061, 5.548, 19.944], [-14.743, -0.663, 22.646], [-18.195, -0.185, 22.664], [-20.289, -2.85, 22.739], [-22.378, -5.496, 22.622], [-19.562, 2.95, 22.631], [-21.695, 0.405, 22.665], [-23.725, -2.296, 22.658], [-16.108, 2.47, 22.553], [-23.044, 3.525, 22.627], [-25.183, 0.913, 22.633], [-27.175, -1.769, 22.645], [-26.48, 4.106, 22.634], [-28.572, 1.384, 22.612], [-20.989, 6.237, 22.714], [-16.599, -1.262, 25.438], [-20.065, -0.729, 25.438], [-22.145, -3.394, 25.438], [-14.52, 1.403, 25.438], [-21.452, 2.47, 25.438], [-23.531, -0.196, 25.438], [-25.611, -2.861, 25.438], [-17.986, 1.936, 25.438], [-24.917, 3.003, 25.438], [-26.997, 0.337, 25.438], [-19.372, 5.135, 25.438], [-18.679, -3.927, 25.438], [-30.463, 0.87, 25.438], [-22.838, 5.668, 25.438], [-14.751, -0.551, 28.197], [-18.216, -0.018, 28.197], [-20.296, -2.684, 28.197], [-22.376, -5.349, 28.197], [-19.603, 3.18, 28.197], [-21.682, 0.515, 28.197], [-23.762, -2.15, 28.197], [-16.137, 2.647, 28.197], [-23.069, 3.713, 28.197], [-25.148, 1.048, 28.197], [-27.228, -1.617, 28.197], [-26.535, 4.246, 28.197], [-28.614, 1.581, 28.197], [-20.989, 6.379, 28.197]]}, "structure_relaxed_by_DFT": {"cell_angstrom": [[-9.705, 7.463, 0.0], [-9.705, -7.463, 0.0], [0.0, 0.0, 33.697]], "elements": ["O", "O", "O", "O", "O", "O", "O", "O", "O", "O", "La", "La", "La", "La", "Si", "Si", "Si", "Si", "La", "La", "La", "La", "O", "O", "O", "O", "O", "O", "O", "O", "O", "O", "O", "O", "O", "O", "O", "O", "O", "O", "O", "O", "La", "La", "La", "La", "Si", "Si", "Si", "Si", "La", "La", "La", "La", "O", "O", "O", "O", "O", "O", "O", "O", "O", "O", "O", "O", "O", "O", "O", "O", "O", "O", "O", "O", "La", "La", "La", "La", "Si", "Si", "Si", "Si", "La", "La", "La", "La", "O", "O", "O", "O", "O", "O", "O", "O", "O", "O", "O", "O", "O", "O", "O", "O", "O", "O", "O", "O", "La", "La", "La", "La", "Si", "Si", "Si", "Si", "La", "La", "La", "La", "O", "O", "O", "O", "O", "O", "O", "O", "O", "O", "Tl", "Tl", "Tl", "Tl", "Tl", "Tl", "Tl", "Tl", "Tl", "Tl", "Tl", "Tl", "Tl", "Tl", "Tl", "Tl", "Tl", "Tl", "Tl", "Tl", "Tl", "Tl", "Tl", "Tl", "Tl", "Tl", "Tl", "Tl", "Tl", "Tl", "Tl", "Tl", "Tl", "Tl", "Tl", "Tl", "Tl", "Tl", "Tl", "Tl", "Tl", "Tl", "Tl", "Tl", "Tl", "Tl", "Tl", "Tl", "Tl", "Tl", "Tl", "Tl", "Tl", "Tl", "Tl", "Tl"], "positions_angstrom": [[-1.15, 0.616, 5.5], [-10.854, 0.616, 5.5], [-14.304, -3.569, 5.762], [-14.304, 3.894, 5.762], [-7.136, 2.738, 5.928], [-7.136, -4.725, 5.928], [-12.169, -1.864, 6.047], [-2.465, -1.864, 6.047], [-16.858, -0.92, 6.165], [-7.154, -0.92, 6.165], [-12.216, -4.778, 6.361], [-12.216, 2.685, 6.361], [-8.574, 0.905, 6.425], [-8.574, -6.558, 6.425], [-11.404, -0.537, 6.542], [-1.699, -0.537, 6.542], [-5.698, 3.066, 6.633], [-15.403, 3.066, 6.633], [-8.412, 4.7, 6.858], [-8.412, -2.763, 6.858], [-14.547, -1.312, 6.825], [-4.842, -1.312, 6.825], [-9.968, -4.585, 7.126], [-9.968, 2.878, 7.126], [-4.922, 1.775, 7.206], [-14.626, 1.775, 7.206], [-10.046, -0.945, 7.402], [-10.046, 6.518, 7.402], [-2.771, 0.322, 7.454], [-12.476, 0.322, 7.454], [-6.142, 4.211, 7.765], [-6.142, -3.252, 7.765], [-12.368, -4.26, 8.635], [-12.368, 3.203, 8.635], [-15.762, -0.319, 8.937], [-6.057, -0.319, 8.937], [-8.469, 0.986, 8.927], [-8.469, -6.477, 8.927], [-13.64, -1.86, 9.116], [-3.936, -1.86, 9.116], [-8.627, 4.664, 9.195], [-8.627, -2.799, 9.195], [-3.975, 1.092, 9.443], [-13.679, 1.092, 9.443], [-10.063, -4.665, 9.576], [-10.063, 2.798, 9.576], [-12.899, -3.145, 9.734], [-12.899, 4.318, 9.734], [-7.126, 0.577, 9.789], [-16.83, 0.577, 9.789], [-9.979, -0.926, 9.946], [-9.979, 6.537, 9.946], [-16.055, -2.574, 10.086], [-6.35, -2.574, 10.086], [-1.666, 0.945, 10.34], [-11.371, 0.945, 10.34], [-6.379, 1.868, 10.385], [-16.083, 1.868, 10.385], [-11.535, -2.76, 10.556], [-11.535, 4.703, 10.556], [-13.946, -4.008, 10.637], [-13.946, 3.455, 10.637], [-17.392, -0.508, 10.896], [-7.688, -0.508, 10.896], [-4.065, 0.496, 11.842], [-13.815, 0.468, 11.83], [-7.561, 3.983, 12.089], [-7.56, -3.44, 12.104], [-9.967, -4.686, 12.188], [-9.969, 2.731, 12.154], [-15.133, -1.896, 12.353], [-5.415, -1.859, 12.336], [-10.136, -0.935, 12.386], [-10.14, 6.505, 12.375], [-5.428, 2.572, 12.645], [-15.165, 2.562, 12.633], [-1.797, 0.925, 12.797], [-11.552, 0.928, 12.758], [-14.383, -0.605, 12.947], [-4.65, -0.583, 12.944], [-8.607, 3.108, 12.985], [-8.608, -4.292, 13.02], [-11.431, -2.79, 13.168], [-11.443, 4.657, 13.149], [-17.543, -1.149, 13.276], [-7.828, -1.065, 13.256], [-12.833, -4.669, 13.57], [-12.899, 2.801, 13.523], [-7.848, 1.827, 13.592], [-7.865, -5.582, 13.628], [-13.043, -1.001, 13.817], [-3.318, -0.989, 13.823], [-5.724, 0.318, 13.786], [-15.454, 0.292, 13.8], [-9.149, 4.214, 14.086], [-9.134, -3.18, 14.122], [-5.612, 3.213, 14.954], [-5.667, -4.215, 14.944], [-18.724, -0.348, 15.22], [-9.01, -0.242, 15.297], [-1.696, 0.956, 15.397], [-11.47, 0.979, 15.274], [-16.619, -1.863, 15.51], [-6.887, -1.751, 15.489], [-11.501, -2.804, 15.639], [-11.551, 4.573, 15.581], [-6.87, 1.236, 15.897], [-16.654, 1.263, 15.876], [-13.024, -4.69, 15.926], [-13.086, 2.79, 15.879], [-6.073, 4.351, 16.071], [-6.12, -3.058, 16.041], [-10.048, -7.006, 16.199], [-10.102, 0.66, 16.135], [-12.911, -0.893, 16.329], [-3.202, -0.927, 16.346], [-9.288, 4.627, 16.404], [-9.272, -2.518, 16.421], [-4.616, 0.914, 16.533], [-14.373, 0.934, 16.613], [-9.389, 2.025, 16.603], [-9.22, -5.775, 16.832], [-14.35, -2.726, 16.762], [-4.698, -2.725, 16.77], [-7.087, 3.477, 17.005], [-7.213, -3.867, 16.946], [-10.633, -0.444, 17.239], [-0.896, -0.717, 17.213], [-16.764, -1.442, 19.58], [-20.193, -0.858, 19.829], [-22.272, -3.527, 19.652], [-14.626, 1.185, 19.362], [-21.643, 2.251, 19.654], [-23.752, -0.335, 19.766], [-25.72, -3.105, 19.546], [-18.216, 1.796, 19.427], [-25.18, 2.839, 19.482], [-27.172, 0.021, 19.559], [-19.594, 4.91, 19.943], [-18.842, -4.225, 19.759], [-30.6, 0.618, 19.671], [-23.037, 5.397, 19.751], [-14.768, -0.675, 22.38], [-18.154, -0.181, 22.446], [-20.313, -2.893, 22.49], [-22.432, -5.499, 22.41], [-19.611, 2.981, 22.472], [-21.728, 0.395, 22.494], [-23.76, -2.306, 22.431], [-16.164, 2.488, 22.38], [-23.128, 3.525, 22.43], [-25.202, 0.914, 22.39], [-27.191, -1.754, 22.424], [-26.55, 4.105, 22.415], [-28.595, 1.38, 22.449], [-21.057, 6.227, 22.514], [-16.655, -1.224, 25.066], [-20.121, -0.691, 25.066], [-22.2, -3.356, 25.066], [-14.575, 1.441, 25.066], [-21.507, 2.507, 25.066], [-23.587, -0.158, 25.066], [-25.666, -2.824, 25.066], [-18.041, 1.974, 25.066], [-24.973, 3.04, 25.066], [-27.053, 0.375, 25.066], [-19.428, 5.173, 25.066], [-18.734, -3.89, 25.066], [-30.519, 0.908, 25.066], [-22.894, 5.706, 25.066], [-14.806, -0.514, 27.824], [-18.272, 0.02, 27.824], [-20.352, -2.646, 27.824], [-22.431, -5.311, 27.824], [-19.659, 3.218, 27.824], [-21.738, 0.553, 27.824], [-23.818, -2.113, 27.824], [-16.193, 2.685, 27.824], [-23.125, 3.751, 27.824], [-25.204, 1.086, 27.824], [-27.284, -1.58, 27.824], [-26.591, 4.284, 27.824], [-28.67, 1.619, 27.824], [-21.045, 6.416, 27.824]]}, "run_times": ["search of a film's placings with PET-MAD (184 atoms): 136 s on 16 vCPUs (AMD EPYC).", "r²SCAN+rVV10 relaxation of a slab, 5 runs (56 to 184 atoms): 72 to 569 s each on 16 vCPUs (AMD EPYC, Intel Xeon).", "r²SCAN+rVV10 levels of a slab (184 atoms): 110 s on 16 vCPUs (AMD EPYC)."]}